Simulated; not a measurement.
{"film": "amorphous TiSi₂O₆", "guest": "Hf", "method": "Plane-wave PAW r²SCAN, at Γ and 330 eV, with one added atom in a few amorphous cells. The cells were quenched by a learned potential, or built by bond switching with an assumed chemistry and annealed by one, and then relaxed by DFT.", "no_result": "At every charge that was tried, r²SCAN left an electron, a hole or a spin away from the guest in most of the cells. Its gap is too narrow, so that needn't be so in the real film.", "run_times": ["a relaxation of the film alone, in r²SCAN at the searches' cutoff, in the DFT code, 2 runs (108 atoms): 15 to 19 s each on 4 vCPUs (AMD EPYC).", "the guest's starting places, by geometry alone, 2 runs: 7 to 9 s each on 4 vCPUs (AMD EPYC 9755).", "relaxations with a learned potential, and not DFT, 16 runs (109 atoms): 3 to 27 s each on one shared H100.", "relaxations at each charge, in r²SCAN at the searches' cutoff, in the DFT code, 2 runs (109 atoms): 81 to 117 s each on one H100.", "the free atom in r²SCAN, in the DFT code (1 atoms): 132 s on 8 vCPUs (AMD EPYC).", "the free atom in r²SCAN+rVV10, in the DFT code (1 atoms): 177 s on 8 vCPUs (AMD EPYC).", "the free atom in PBEsol, in the DFT code (1 atoms): 54 s on 8 vCPUs (AMD EPYC).", "the free atom in HSE06, in the DFT code (1 atoms): 108 s on 8 vCPUs (AMD EPYC).", "the guest's own crystal, relaxed in r²SCAN, in the DFT code (2 atoms): 23 s on 8 vCPUs (AMD EPYC).", "the guest's own crystal, relaxed in r²SCAN+rVV10, in the DFT code (2 atoms): 26 s on 8 vCPUs (AMD EPYC).", "the guest's own crystal, relaxed in PBEsol, in the DFT code (2 atoms): 13 s on 8 vCPUs (AMD EPYC)."]}